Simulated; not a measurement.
{"formula": "PbMo3(BO3)4", "space_group": "C2", "property": "orbital make-up of the electronic states", "method": {"name": "r²SCAN+U (U = 2.7 eV on Mo), with Löwdin's projections of the states", "program": "our DFT code", "known_error": "In our tests on eleven compounds of Cr to Ni, VASP's U, which acts on other orbitals than our DFT code's, gave the d states 1 to 9 points more of the valence edge, in one made the lowest empty state another band's, and moved the d states' centre up by up to 0.4 eV and the anion's p down by up to 0.6 in the five where those were compared, while another choice of orbitals often changes a share by 10 to 60% of itself."}, "notes": ["Our DFT code projects the states on free atoms' orbitals, made orthogonal by Löwdin's method, and our own script averages over energy, so counts and shares are approximate.", "A shell's centre is the mean energy of the middle 80% of its filled states, over all its element's atoms, and its marks are the means around their 10% and 90% points. Its count includes its share of the bonds, so a formally empty shell has one too.", "What a shell has below the lowest energy that is counted, as in the 2s bands of N, O and F, is left out, so its count can be short.", "Energies are from the valence-band top, and states are counted down to −12 eV, or −17 for Pb 6s. A shell may have gaps between its marks, so its centre is a mean and needn't be a level. Weight in a distant band can pull a mark far out, and the centre too.", "The U lowers the filled states of the shell that it acts on and raises the empty ones, so these figures depend on its size.", "The shares of the highest filled and the lowest empty state are means over any states that are degenerate with them. Those within 0.3 eV can differ, since a flatter band nearby can outweigh that state.", "The rest of the states lies in shells that aren't named, such as most elements' outer s, or in no orbital, as between the atoms. Most metals' empty p shells aren't projected on, so their neighbours' counts and shares take in part of that weight.", "These states are calculated without spin–orbit coupling, which would split Pb 6p.", "The remaining notes are on the crystal's structure and ground state.", "The gap in r²SCAN+U may be too narrow, but a U on Mo or W can also open a gap in a crystal that is really a metal.", "r²SCAN+U can choose the wrong magnetic order, or give one to a crystal that really has none.", "With a U, an order of the d orbitals can distort a crystal far more than it really does."], "caution": "The crystal's structure or ground state is in some doubt; see the notes after the results.", "values": {"filled_shells": {"Pb 6s": {"electrons_per_atom": 1.9, "centre_eV": -5.83, "lower_mark_eV": -8.3, "upper_mark_eV": -1.2}, "Pb 6p": {"electrons_per_atom": 0.8, "centre_eV": -4.33, "lower_mark_eV": -6.7, "upper_mark_eV": -1.5}, "Mo 4d": {"electrons_per_atom": 3.9, "centre_eV": -3.0, "lower_mark_eV": -7.3, "upper_mark_eV": -0.2}, "B 2p": {"electrons_per_atom": 1.0, "centre_eV": -5.94, "lower_mark_eV": -7.5, "upper_mark_eV": -3.2}, "O 2p": {"electrons_per_atom": 4.9, "centre_eV": -4.37, "lower_mark_eV": -7.6, "upper_mark_eV": -1.7}}, "shares_within_0.3_eV_of_the_valence_band_top_percent": {"Mo 4d": 56, "O 2p": 37, "B 2p": 2, "Pb 6s": 1, "Pb 6p": 1, "the rest": 3}, "shares_within_0.3_eV_of_the_conduction_band_bottom_percent": {"Mo 4d": 71, "O 2p": 21, "Pb 6p": 3, "B 2p": 2, "the rest": 2}, "shares_of_the_highest_filled_state_percent": {"Mo 4d": 49, "O 2p": 44, "Pb 6s": 4, "B 2p": 1, "the rest": 3}, "shares_of_the_lowest_empty_state_percent": {"Mo 4d": 73, "O 2p": 18, "Pb 6p": 5, "B 2p": 3, "the rest": 2}}, "structure": {"cell": {"a": 7.797, "b": 9.812, "c": 6.327, "beta": 111.86}, "sites": [["Pb", "2a", 0, 0, 0], ["Mo", "2a", 0, 0.4415, 0], ["Mo", "4c", 0.2239, 0.7751, 0.5555], ["B", "2b", 0, 0.0556, 0.5], ["B", "2b", 0, 0.4981, 0.5], ["B", "4c", 0.2202, 0.7208, 0.0613], ["O", "2b", 0, 0.6373, 0.5], ["O", "2b", 0, 0.9143, 0.5], ["O", "4c", 0.0633, 0.4274, 0.3544], ["O", "4c", 0.0816, 0.1208, 0.3721], ["O", "4c", 0.1726, 0.7926, 0.2114], ["O", "4c", 0.1881, 0.5833, 0.0216], ["O", "4c", 0.1992, 0.2909, 0.0731]], "relaxed_in": "r²SCAN+U (U = 2.7 eV on Mo)", "starting_structure": "a calculated one from the Alexandria database"}, "ground_state": {"method": "r²SCAN+U", "program": "our DFT code", "energy_above_hull_meV_per_atom": 53, "magnetic_order": "antiferromagnetic"}, "notes_on_the_results": {"notes": ["The remaining notes are on the crystal's structure and ground state.", "The crystal's relaxation began in space group R32 with 20 atoms in the primitive cell, and didn't keep that symmetry.", "Against the structure on which the magnetic orders were first compared, the lowest one's relaxation shifts atoms by up to 0.10 Å.", "The electrons with a U may settle in several states, and this is the lowest that a search found in this cell.", "A U works against bonds between atoms of Mo or W, and favours moments in their place. In this crystal, atoms of Mo or W have moments, and their polyhedra share edges or faces. Not all such neighbours really bond. But if these do, their moments, their couplings and the gap may be false, and a form with shorter bonds may be more stable. An oxide may also seem much more stable than it is: of 36 with such moments, the U lowered the energy above the hull in 28, and by over 100 meV per atom in 11."]}, "run_times": {"this_property": ["Our DFT code, r²SCAN+U single point with density of states (40 atoms, 75 k-points, 500-point k-mesh for the density of states, spin-polarised): 3.4 min on 16 vCPUs (AMD EPYC)."]}}